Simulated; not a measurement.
{"formula": "SrCaZnP2", "space_group": "Cmc2_1", "property": "point defect", "of": {"defect": "Ca on Zn's site"}, "method": {"name": "r²SCAN supercell at one k-point, searched from several starting structures in PBEsol, corrected for its size, and set against HSE06's band edges", "program": "VASP 6.6.1, with our DFT code for the band edges and the permittivity, and pydefect 0.10.1 for the correction"}, "notes": ["Charges from +2 to −2 were calculated, in a supercell of 50 atoms whose images lie 11.0 Å apart. There, at one mean-value k-point, away from Γ, VASP relaxed 17 defect structures with PBEsol, and then, with r²SCAN, the best at each charge that the defect held. A relaxation stops, often at its first step in the second functional, once it is predicted to gain under 4 meV more in the first or 8 meV in the second, and that gain is counted. One that runs out of steps may have up to 50 meV left. The size correction (after Kumagai and Oba) uses a static permittivity of 15.1 to 17.3 by axis.", "An electron that might trap itself beside it wasn't sought. Only the nearest neighbours are listed, so longer bonds may be left out."], "caution": "Some of these results are doubtful; see the notes after them.", "values": {"host_band_gap_eV": 1.0, "stable_charges": [0], "transition_levels": [], "formation_energy_with_fermi_level_at_valence_band_top_eV": {"0": 0.88}, "formation_energy_with_fermi_level_in_mid_gap_eV": 0.88, "growth_for_these_energies": {"favours_the_defect": "most", "chemical_potentials_from_elements_at_0_K_eV": {"Ca": -1.22, "Zn": -0.15}, "in_equilibrium_with": ["the phases into which the crystal would decompose, in its place", "solid Ca₂ZnP₂ (structure by analogy)", "solid Sr₂ZnP₂ from Alexandria", "solid SrCa₂P₂ from Alexandria"]}, "opposite_growth": {"chemical_potentials_from_elements_at_0_K_eV": {"Ca": -1.61, "Zn": -0.12}, "in_equilibrium_with": ["the phases into which the crystal would decompose, in its place", "solid Ca₂ZnP₂ (structure by analogy)", "solid Sr₂ZnP₂ from Alexandria", "solid SrZn₂P₂ from the Materials Project"], "adds_to_formation_energy_eV": 0.43}}, "structure": {"cell": {"a": 4.075, "b": 16.369, "c": 7.348}, "sites": [["Sr", "4a", 0, 0.0315, 0], ["Ca", "4a", 0, 0.2065, 0.33], ["Zn", "4a", 0, 0.3789, 0.1061], ["P", "4a", 0, 0.171, 0.7285], ["P", "4a", 0, 0.4235, 0.7988]], "relaxed_in": "r²SCAN", "starting_structure": "a calculated one, made by putting other elements into a structure from the Materials Project or the Crystallography Open Database and relaxing it with the learned potential PET-OMat"}, "ground_state": {"method": "r²SCAN", "program": "our DFT code", "energy_above_hull_meV_per_atom": 62, "magnetic_order": "none"}, "notes_on_the_results": {"notes": ["Aligned by the mean electrostatic potential, HSE06's valence-band top lies 0.29 eV below r²SCAN's, and its conduction-band bottom 0.11 eV above r²SCAN's, whose gap is 0.60 eV with the supercell's settings. Unless it is said below, a deep level stays put while those edges move, so its depth changes by that edge's shift.", "The defect is neutral at every Fermi level, with no level in the gap.", "At a charge of 0, it has 4 P at 2.69 to 2.86 Å and 1 Sr at 3.28 Å, where Zn had 3 P at 2.37 Å and 1 Sr at 3.32 Å, and lies 0.6 Å off the site.", "These energies put the crystal 29 meV per atom above its competing phases of other formulas, which is within the functional's error, so it is taken as level with them, which narrows the chemical potentials' range or fixes them.", "With the Fermi level at the valence-band top, the formation energy is 2.79 eV at a charge of +2. By these runs that charge is never stable, and in a larger cell the defect may not keep it.", "The remaining notes are on the crystal's structure and ground state.", "The crystal lies 62 meV per atom above another structure of this formula, one from OQMD in space group Cmc2_1 too but with its atoms arranged differently.", "At its size, the gap in r²SCAN is typically 20 to 40% too narrow, by our tests, and can be under half the real one."], "on_the_method": {"known_error": "This sort of defect wasn't checked systematically, but donors' levels deeper than 0.1 eV were 0.4 eV from measured ones on average, and anion vacancies' 0.6 eV; formation energies were 0.5 eV off for Schottky and Frenkel pairs, nearly all in halides, and a like calculation of neutral oxygen vacancies was 0.8 eV off."}}, "run_times": {"this_property": ["Our DFT code, r²SCAN single point (10 atoms, 48 k-points): 10 s on 4 vCPUs (AMD EPYC).", "Our DFT code, HSE06 single point with band energies (10 atoms, 80 k-points, bands at 2 k-points): 1.7 min on 16 vCPUs (AMD EPYC).", "Our DFT code, r²SCAN single point with band energies (10 atoms, 80 k-points, bands at 4 k-points): 14 s on 4 vCPUs (AMD EPYC).", "Our DFT code, r²SCAN DFPT Γ-point phonons, permittivity and Born charges with their ground state (10 atoms, 120 k-points, 630-point k-mesh for the density and further k-points of its own for the field's response): 1.8 min on 16 vCPUs (AMD EPYC).", "pydefect, finite-size charge corrections, 14 runs: 2 to 3 s each on 4 vCPUs (AMD EPYC), summing to 36 s.", "Its runs, timed or not, include those on the perfect crystal, and any on an element, but not those behind its hull of competing phases."]}}